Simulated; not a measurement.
{"formula": "CaRuO3", "space_group": "Pnma", "property": "surface energy and work function", "of": {"face": "(1 0 0)", "termination": "2 O, with Ca at 0.79 Å beneath it as cut"}, "method": {"name": "r²SCAN on a slab", "program": "dft", "known_error": "In our r²SCAN tests on four faces of Fe and Ni, work functions were 0.25 to 1.0 eV too low, and Fe's mean surface energy matched measurement; other magnets' are untested."}, "notes": ["The slab was started in the crystal's magnetic order, and no other was tried at the face.", "The surface stress is rough: in our test on one face of a metal, it went from 0.8 to 1.9 N/m with the mesh and the thickness.", "The moments are sizes, for each element's outermost atoms, however deep those lie. Each is within a sphere whose radius is about 0.4 of its atom's shortest bond, so a change in that bond at the face changes the value by that alone.", "The cut breaks 14.7 Ca–O (2.37 to 2.54 Å) and 9.8 Ru–O (1.99 Å) bonds per nm², for the two new faces together.", "The slab is bare and stoichiometric. A learned potential (PET-OMat) chose its cut and starting positions, from which r²SCAN relaxed it. A reconstruction may have been missed, and no other thickness was tried.", "The remaining notes are on the crystal's structure and ground state.", "Without a U, r²SCAN can turn an insulating oxide or halide with moments into a metal.", "r²SCAN can give a metal moments that are too large, or that the real one lacks, and can choose the wrong order."], "caution": "The crystal's structure or ground state is in some doubt; see the notes after the results.", "structure": {"cell": {"a": 5.548, "b": 7.655, "c": 5.338}, "sites": [["Ca", "4c", 0.0599, 0.25, 0.4836], ["Ru", "4a", 0, 0, 0], ["O", "4c", 0.4735, 0.25, 0.5963], ["O", "8d", 0.2024, 0.5482, 0.6976]], "relaxed_in": "r²SCAN", "starting_structure": "a measured one from the Crystallography Open Database", "slab": {"atoms": 40, "thickness_A": 11.1, "surface_cell": {"a": 5.34, "b": 7.65, "gamma": 90.0}}}, "values": {"surface_energy_J_per_m2": 1.43, "work_function_eV": 4.51, "tensile_surface_stress_averaged_over_directions_N_per_m": -0.1, "outer_atoms_move_out_from_slab_middle_A": {"O": -0.15}, "moment_within_spheres_of_topmost_atoms_μB": {"Ru": 1.09}, "their_moment_within_spheres_in_the_crystal_μB": {"Ru": 1.14}}, "ground_state": {"method": "r²SCAN", "program": "dft", "energy_above_hull_meV_per_atom": 0, "magnetic_order": "ferromagnetic"}, "notes_on_the_results": {"notes": ["The remaining notes are on the crystal's structure and ground state.", "The ground state leaves out spin–orbit coupling, which is strong on Ru, and can change or remove the moments, and with them the order and any gap."]}, "run_times": {"this_property": ["The learned potential PET-OMat, first guess at the structure, which DFT may not use (20 atoms): 10 s on 4 vCPUs (AMD EPYC).", "The learned potential PET-OMat, screening and relaxations of candidate slabs, 4 runs: from 68 s (at most 96 atoms, 1 face) to 5.9 min (at most 96 atoms, 11 faces) on 16 vCPUs, summing to 13 min.", "r²SCAN relaxation in a fixed cell, 3 runs (40 atoms, spin-polarised, cell with vacuum): from 6.2 min (35 k-points, 5 steps) to 12 min (35 k-points, 7 steps) on 16 vCPUs (AMD EPYC), summing to 25 min.", "r²SCAN single point, 6 runs (spin-polarised): from 58 s (20 atoms, 990 k-points) to 4.7 min (40 atoms, 88 k-points, cell with vacuum) on 16 vCPUs, summing to 15 min.", "Together these used 14 vCPU-hours.", "These runs were for 3 cuts of its faces together."]}}